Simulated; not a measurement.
{"formula": "ZnIn2O4", "space_group": "Fd-3m", "property": "vacancy", "of": {"defect": "Zn vacancy", "charge": 0}, "method": {"name": "r²SCAN supercell, relaxed in a fixed cell", "program": "dft", "known_error": "In 25 pure metals the vacancy's energy was 0.3 eV from the measured one on average and up to 1.1 eV off, and five vacancies other than O's in compounds with a gap were 0.2 to 1.1 eV too low; no alloy or metallic compound was checked, and of magnetic compounds only two oxides, whose O vacancies were 0.3 and 0.9 eV too high."}, "notes": ["It is in a supercell of 84 atoms that repeats every 10.9 Å.", "In the compound the chemical potential of Zn is at most its element's, and wherever it is lower, the vacancy costs less by as much.", "Only the neutral defect was calculated, though in a crystal with a gap a charged one may cost less.", "The remaining notes are on the crystal's structure and ground state.", "The gap of an oxide of Zn, Cd, In or tetravalent Sn in r²SCAN is often half the real one."], "caution": "Some of these results are doubtful; see the notes after them.", "values": {"formation_energy_with_its_atom_put_in_its_element_eV": 7.4, "the_same_with_no_atom_moved_eV": 7.91, "element_as": "hcp Zn (space group P6_3/mmc)", "change_of_net_moment_muB": 2.0}, "structure": {"origin_choice": 2, "cell": {"a": 8.925}, "sites": [["Zn", "8a", 0.125, 0.125, 0.125], ["In", "16d", 0.5, 0.5, 0.5], ["O", "32e", 0.256, 0.256, 0.256]], "relaxed_in": "r²SCAN", "starting_structure": "a calculated one from the Materials Project"}, "ground_state": {"method": "r²SCAN", "program": "dft", "energy_above_hull_meV_per_atom": 33, "magnetic_order": "none"}, "notes_on_the_results": {"notes": ["Relaxing moves the nearest atoms: 4 O by 0.19 Å outwards.", "The crystal's gap in r²SCAN is 1.92 eV, and the vacancy leaves 2.0 empty states about 0.1 eV above the valence band.", "Many real oxides, nitrides and halides trap a hole on one or two anions beside a cation's vacancy, and a functional without exact exchange tends to spread it. So such a vacancy's empty levels may lie much deeper in the gap, and nothing here shows that it is a shallow acceptor.", "A learned potential (PET-OMat) gave DFT its first guess, and found no other low minimum by pushing the atoms around this vacancy. A further starting structure for DFT had a new bond between two of the vacancy's anions. That gave no clearly lower form. Also relaxed: the same site from a starting structure with bonded anions, 1.42 eV higher (its largest move is O's 1.57 Å, its shortest new contact is O–O at 1.50 Å and its highest filled level lies about 1.3 eV above the valence band).", "The remaining notes are on the crystal's structure and ground state.", "Learned potentials relaxed some other structures of this formula and put them higher, and DFT didn't calculate them, so one may still be lower."]}, "run_times": {"this_property": ["The learned potential PET-OMat, relaxations of a supercell with a vacancy (83 atoms, 1 defect position): 64 s on 16 vCPUs (AMD EPYC).", "r²SCAN relaxation in a fixed cell, 4 runs (6 k-points): from 18 s (83 atoms, 4 steps) to 98 s (83 atoms, spin-polarised, 6 steps) on 16 vCPUs (Intel Xeon), summing to 4.0 min.", "r²SCAN single point, 8 runs (83 atoms, spin-polarised): from 24 s to 75 s (both of those: 6 k-points) on 16 vCPUs, summing to 5.8 min.", "r²SCAN single point, 2 runs (14 atoms): 7 s (36 k-points) and 8 s (96 k-points) on 4 vCPUs (AMD EPYC).", "Together these used 2.9 vCPU-hours.", "Its runs, timed or not, include those on the perfect crystal, but not any shared ones behind its element's energy."]}}